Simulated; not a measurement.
{"formula": "V4WFe", "space_group": "P4/mmm", "property": "magnetic ground state among collinear orders", "method": {"name": "r²SCAN", "program": "dft", "known_error": "On metals of V to Ni other than oxides and halides in our tests, it told rightly whether a magnet has a net moment or is an antiferromagnet in 82 of 96, made strong magnets' net moments 14% too large on average, and gave moments to 13 of 22 that have no magnetic order. Its competing phases and elements may have used any of our builds. Put on one zero, their energies agreed within 0.13 meV per atom in nine of ten, but about one magnetic run in fifty ended in another state."}, "notes": ["The moments are spins alone, and a site's is that within a sphere whose radius is about 0.4 of its atom's shortest bond.", "A label such as V1 counts that element's sites, in the structure's order.", "The values with spin–orbit coupling rest on a further run, with no atom moved and the spins started along c. All the others leave it out.", "r²SCAN puts the magnetic metals Cr, Fe and Co too low in energy beside many of their compounds, so one that has been made can seem unstable, most of all where that element is among its competing phases.", "Plain r²SCAN's moments in the antiferromagnetic metals that we tested were about right where the measured ones are large, but 1 to 2 μB too high where those are about 2 μB or less. Plain r²SCAN also gives moments, small or large, to many metals that have no magnetic order."], "caution": "Some of these results are doubtful; see the notes after them.", "structure": {"cell": {"a": 3.001, "c": 8.952}, "sites": [["V", "2g", 0, 0, 0.34], ["V", "2h", 0.5, 0.5, 0.1731], ["W", "1a", 0, 0, 0], ["Fe", "1d", 0.5, 0.5, 0.5]], "relaxed_in": "r²SCAN", "starting_structure": "a calculated one from the Alexandria database"}, "values": {"magnetic_order": "antiferromagnetic", "kind_of_order_is_decided_in_this_method": true, "net_moment_μB_per_formula_unit": 0.0, "site_moments_μB": {"V1": [1.05, -1.05], "V2": [0.4, -0.4], "Fe": [2.26, -2.26]}, "with_spin_orbit": {"sizes_of_spin_moments_μB": {"V": {"from": 0.39, "to": 1.04}, "Fe": 2.25}}, "without_it_on_the_same_k_points": {"sizes_of_spin_moments_μB": {"V": {"from": 0.39, "to": 1.04}, "Fe": 2.25}}, "list_of_orders": [{"order": "the ground state's order (spins opposed in all of the Fe–V1 pairs at 2.56 Å, none of the Fe–Fe pairs at 2.99 Å and all of the V1–V1 pairs at 6.11 Å)", "energy_meV_per_magnetic_atom": -3.8}, {"order": "spins opposed in all of the Fe–V1 pairs at 2.56 Å, none of the Fe–Fe pairs at 2.99 Å and none of the V1–V1 pairs at 6.11 Å", "energy_meV_per_magnetic_atom": 0}, {"order": "spins opposed in half of the Fe–Fe pairs at 2.99 Å (no moment on V and 1.4 μB on Fe)", "energy_meV_per_magnetic_atom": 75}]}, "ground_state": {"method": "r²SCAN", "program": "dft", "energy_above_hull_meV_per_atom": 5}, "notes_on_the_results": {"notes": ["By their coarse meshes of k-points, the list's energies can be several meV off.", "Spins are opposed in all of the Fe–V1 pairs at 2.56 Å and in none of the V1–V1 pairs at 2.87 Å. The spins form alternating (001) layers, 1.4 to 6.1 Å apart.", "This is the lowest state found from 35 collinear starts. The list's distances and energies, per magnetic atom, are from rougher runs with fewer k-points, on the structure relaxed from parallel spins. With the two compared states relaxed and with the full k-points, this state lies 7.5 meV per magnetic atom below the state that parallel spins led to. Some spins of a parallel start turned over by themselves, so there is no relaxed parallel state to compare with. The list leaves out further states, from +76 up. The atoms that count as magnetic here are half of the V and all of the Fe."]}}